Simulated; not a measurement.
{"formula": "Zr3GeO", "space_group": "Cmcm", "property": "Raman spectrum", "method": {"name": "harmonic modes at Γ, from force constants by perturbation theory in r²SCAN", "program": "The DFT code, with our own scripts for the modes and their symmetries", "known_error": "In our tests on 8 metals, half of 23 measured Raman lines were met within 2.1%, but three were 13 to 15% off."}, "notes": ["The lines' areas aren't calculated.", "The k-points can move a metal's low modes far: in our tests a denser mesh raised one by half in one metal, and made a large imaginary one real in another."], "caution": "Some of these results are doubtful; see the notes after them.", "values": {"lines_allowed_by_symmetry": 12, "strongest_line_cm-1": null, "strongest_line_percent_of_area": null, "strongest_line_efficiency_1e-9_per_cm_per_sr": null, "total_efficiency_1e-9_per_cm_per_sr": null, "lines": [{"frequency_cm-1": 109, "symmetry": "B1g", "kinetic_energy_and_motion": "Zr 73%, Ge 27%"}, {"frequency_cm-1": 125, "symmetry": "Ag", "kinetic_energy_and_motion": "Zr 53%, Ge 47%"}, {"frequency_cm-1": 153, "symmetry": "B3g", "kinetic_energy_and_motion": "Zr 80%, Ge 20%"}, {"frequency_cm-1": 160, "symmetry": "B2g", "kinetic_energy_and_motion": "Zr 100%"}, {"frequency_cm-1": 167, "symmetry": "Ag", "kinetic_energy_and_motion": "Zr 91%"}, {"frequency_cm-1": 178, "symmetry": "B1g", "kinetic_energy_and_motion": "Zr 92%"}, {"frequency_cm-1": 190, "symmetry": "B3g", "kinetic_energy_and_motion": "Zr 95%"}, {"frequency_cm-1": 203, "symmetry": "B3g", "kinetic_energy_and_motion": "Ge 68%, Zr 32%"}, {"frequency_cm-1": 213, "symmetry": "Ag", "kinetic_energy_and_motion": "Zr 99%"}, {"frequency_cm-1": 229, "symmetry": "B1g", "kinetic_energy_and_motion": "Ge 65%, Zr 35%"}, {"frequency_cm-1": 240, "symmetry": "B3g", "kinetic_energy_and_motion": "Zr 93%"}, {"frequency_cm-1": 249, "symmetry": "Ag", "kinetic_energy_and_motion": "Zr 57%, Ge 43%"}], "optical_modes_by_where_symmetry_allows_them": {"Raman": "4Ag + 3B1g + B2g + 4B3g", "infrared": "5B1u + 5B2u + 3B3u", "neither Raman nor infrared": "2Au"}}, "structure": {"cell": {"a": 3.544, "b": 11.077, "c": 8.553}, "sites": [["Zr", "4c", 0, 0.0577, 0.25], ["Zr", "8f", 0, 0.3637, 0.0536], ["Ge", "4c", 0, 0.7462, 0.25], ["O", "4a", 0, 0, 0]], "relaxed_in": "r²SCAN", "starting_structure": "a calculated one from the Open Quantum Materials Database"}, "ground_state": {"method": "r²SCAN", "program": "dft", "energy_above_hull_meV_per_atom": 27, "magnetic_order": "none"}, "notes_on_the_results": {"notes": ["In r²SCAN the crystal has no gap, so any laser would be in resonance.", "A separate calculation of its harmonic spectrum, by frozen waves, found no imaginary mode at its own wavevectors."]}, "run_times": {"this_property": ["r²SCAN DFPT Γ-point phonons with their ground state (10 atoms, 576 k-points): 2.2 min on one H100 GPU."]}}